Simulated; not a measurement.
{"formula": "KHCl2", "space_group": "I4/mcm", "property": "band gap under pressure", "method": {"name": "r²SCAN+rVV10, from cells of slightly less and more volume with the shape and atoms relaxed, at 0 K", "program": "dft", "known_error": "In our tests of r²SCAN on nine mostly stiff crystals without moments, the gap's dE/d ln V was on average 1.0 eV from the measured one and its dE/dP 7 meV per GPa, though a soft crystal's error per GPa can be many times that."}, "notes": ["The remaining notes are on the crystal's structure and ground state.", "The gap of a halide in r²SCAN+rVV10 is typically 25 to 35% too narrow, by our tests."], "structure": {"cell": {"a": 6.868, "c": 7.664}, "sites": [["K", "4a", 0, 0, 0.25], ["H", "4d", 0, 0.5, 0], ["Cl", "8h", 0.1601, 0.6601, 0]], "relaxed_in": "r²SCAN+rVV10", "starting_structure": "a calculated one, made by putting other elements into a structure from the Materials Project or the Crystallography Open Database and relaxing it with the learned potential PET-OMat"}, "values": {"gap_slope_with_pressure_meV_per_GPa": 214, "gap_slope_with_log_volume_eV": -3.88, "least_direct_gap_slope_with_log_volume_eV": -3.83, "hydrostatic_bulk_modulus_GPa": 18.1}, "ground_state": {"method": "r²SCAN+rVV10", "program": "dft", "energy_above_hull_meV_per_atom": 0, "band_gap_eV": 6.33, "magnetic_order": "none"}, "notes_on_the_results": {"notes": ["With 2% less and more volume (steps of 0.02 in ln V), and the shape and atoms relaxed, the pressure changes by +0.38 and −0.34 GPa, which is a bulk modulus of 18.1 GPa. Each 1% of volume changes a by 0.22% and c by 0.56%.", "The r²SCAN+rVV10 gap changes by +79 meV when squeezed and by −76 meV when stretched, so dE/d ln V is −3.88 eV and dE/dP is 214.2 meV per GPa.", "The least direct gap changes by +78 meV when squeezed and by −76 meV when stretched, so its dE/d ln V is −3.83 eV and its dE/dP is 211.5 meV per GPa."]}, "run_times": {"this_property": ["r²SCAN+rVV10 relaxation in a fixed cell, 5 runs (8 atoms, 6×6×6 k-mesh): from 3 s (1 step) to 10 s (2 steps) on 16 vCPUs, summing to 30 s.", "r²SCAN+rVV10 single point with band energies, 3 runs (8 atoms, 75 k-points, bands at 39 k-points): 13 to 14 s each on 4 vCPUs (Intel Xeon), summing to 40 s.", "Together these used 11 vCPU-minutes."]}}